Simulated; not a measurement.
{"fragment": "Al(CH2CHCH2)Cl2", "formula": "AlC3H5Cl2", "face": "Ni₂Al₃(10-11)", "about": "Part of a network of reactions for the thermal atomic layer deposition of Ni2Al3 on itself. The slab was cut from the crystal at rev-vdW-DF2's lattice (a = 4.023, c = 4.895 Å), and is 8.5 Å thick, with its lowest 56% of atoms held and Al outermost. In rev-vdW-DF2 it had the lowest surface energy of 27 endings of 9 low-index faces that aren't polar, each in its smallest cell, at chemical potentials midway between those of the film's equilibria with its two neighbouring solids. In rev-vdW-DF2's tests of this slab with Cl, CO and an adatom, a finer k-mesh than the energies' moved an energy of adsorption by up to 0.01 eV (0.9%), a wider cell (where the site was the same) by 0.01 eV (0.9%), and more held layers by 0.04 eV (2.9%), where the percentages are of those energies' mean size.", "method": "Plane-wave PAW DFT. rev-vdW-DF2 made the structures and vibrations, from starts that learned potentials proposed, and r²SCAN+rVV10, optB88-vdW and RPBE are single points on those structures. optB88-vdW is close kin to rev-vdW-DF2, so their agreement shows little, and RPBE has no dispersion, so it binds large fragments too weakly. A star marks what is adsorbed. Each fragment is alone in its cell on a clean face, where a film that grows is crowded and rough. Energies are electronic, with no zero-point energy unless they say so. The slab is Al60Ni30, with its lowest 50 atoms held, in a cell of 1.21 nm² by 27.5 Å, with a dipole correction. Its k-mesh is 2×2 shifted for structures and 3×3 for energies, which are extrapolated from a Gaussian smearing of 0.2 eV. Each energy had a search for lower electronic states. rev-vdW-DF2's also tested for a magnet, and the other methods have spin only where it found one. Free molecules and solids were relaxed in rev-vdW-DF2 too, in cells and meshes of their own, and each method has one cutoff for them and the slab. Atoms count as bonded within 1.22 times the sum of their covalent radii plus 0.1 Å, and hollows of different stacking aren't told apart. Wavenumbers are with the slab held still, so by the reduced mass the stretch of a bond to one of its atoms is too low, by up to about half where that atom is much the lighter.", "search": "The learned potential PET-MAD relaxed 112 starts, which were made by docking it at random sites. It then tried 96 changes to the lowest. Another learned potential relaxed 144 more starts. DFT relaxed 5 of the proposed structures.", "known_errors": ["Against 9 binding energies of H, O and small molecules on Ru, Rh and Ir, derived from measurements, the mean absolute error was 0.33 eV (29% of the mean size) in rev-vdW-DF2, 0.49 (43%) in r²SCAN+rVV10, 0.33 (29%) in optB88-vdW and 0.29 (25%) in RPBE. In rev-vdW-DF2, all of them were too strong. RPBE's error is mostly that of NH₃ and two alkanes, which it binds too weakly or not at all. In rev-vdW-DF2, 7 differences between them of over 0.2 eV (0.61 on average) were 25% off, and 100% had the right sign. So rev-vdW-DF2 missed our pass mark (0.2 eV and 25%, with differences under 50% off and 85% right in sign). Trends between faces are barely tested. No measured case had a halogen, a precursor or a large ligand, or was on Mo or a compound.", "In all 26 whole reactions that were checked against tabulated enthalpies (of metal halides, carbonyls and RuO₄), all four methods put the way from the gaseous precursor to the film too far uphill, by a mean 1.6 to 1.9 eV a molecule (47% to 57% of the mean size). Their spread doesn't show this error, and how it's shared among the steps is unknown.", "A random 75 early fragments were searched again, about three times as hard and from another seed. In rev-vdW-DF2 that found a state over 0.1 eV lower (3% of a mean formation energy) in 6 of them, by at most 0.8 eV. The larger ones among them had had about 50 to 65 starts on PET-MAD, where later ones have 112."], "first_starts_that_became_something_else_on_PET-MAD": {"Al(CH2CHCH2)Cl* + Cl*": 9}, "adsorption_energy_eV": {"reaction": "Al(CH2CHCH2)Cl2(g) → Al(CH2CHCH2)Cl2*", "rev-vdW-DF2": -2.8, "r²SCAN+rVV10": -2.9, "optB88-vdW": -2.86, "RPBE": -1.6, "range": "1.30 eV, 51% of their mean size (0.10 eV without RPBE)", "signs": "agree"}, "formation_energy_eV": {"reaction": "Al(solid) + 3 CH4(g) + 2 HCl(g) → Al(CH2CHCH2)Cl2* + 4.5 H2(g)", "rev-vdW-DF2": -1.55, "r²SCAN+rVV10": -1.35, "optB88-vdW": -1.9, "RPBE": 0.04, "range": "1.94 eV, 160% of their mean size (0.55 eV without RPBE)", "signs": "differ, but only by RPBE's"}, "desorption": {"about": "Whole, by detailed balance with an ideal gas, assuming that every collision sticks with no barrier, on 15 sites a nm². It may react sooner. The adsorbate's atoms vibrate harmonically on a rigid slab, with imaginary modes and those under 50 cm⁻¹ raised to that, which understates the entropy of what is loosely bound.", "°C": [200, 300, 400], "rev-vdW-DF2_zero_point_change_on_adsorbing_eV": -0.03, "free_energy_of_adsorption_at_10_Pa_eV": {"rev-vdW-DF2": [-1.32, -1.01, -0.7], "r²SCAN+rVV10": [-1.42, -1.11, -0.8], "optB88-vdW": [-1.38, -1.07, -0.76], "RPBE": [-0.12, 0.19, 0.5]}, "log10_rate_constant_per_s": {"rev-vdW-DF2": [-10.2, -5.0, -1.5], "r²SCAN+rVV10": [-11.3, -5.9, -2.2], "optB88-vdW": [-10.8, -5.6, -1.9], "RPBE": [2.6, 5.5, 7.5], "range": [13.9, 11.4, 9.7], "range_without_RPBE": [1.1, 0.9, 0.7]}}, "in_rev-vdW-DF2": {"bonded": "Al to 2 Al; C to 1 Al (×2); Cl to 1 Al (×2)", "bonds_to_the_slab_Å": {"Al1–Al(s)": [2.52, 3.05], "C2–Al(s)": [2.03], "C5–Al(s)": [2.07], "Cl10–Al(s)": [2.39], "Cl11–Al(s)": [2.48]}, "own_bonds_Å": {"C2–C5": 1.54, "Al1–C7": 1.99, "C5–C7": 1.55, "Al1–Cl10": 2.35, "Al1–Cl11": 2.38}, "bader_charge_e": -2.39, "bader_charges_e": {"Al1": 1.32, "C2": -0.63, "C5": -0.56, "C7": -0.66, "Cl10": -0.89, "Cl11": -0.87}, "work_function_eV": {"clean": 3.87, "with_it": 4.14}, "largest_move_of_a_slab_atom_Å": 0.43, "wavenumbers_cm-1": "57 74 87 113 128 144 160 165 221 235 277 308 349 423 529 568 591 650 835 920 973 1007 1029 1112 1135 1221 1360 1371 2828 2854 2899 2924 2945", "poses_and_their_eV_above_it_on_the_structures_mesh": [["Al to 2 Al; C to 1 Al (×2); Cl to 1 Al (×2)", 0.0], ["Al to 2 Al; C to 1 Al (×2); Cl to 1 Al (×2)", 0.09], ["Al to 2 Al; C to 1 Al; Cl to 1 Al (×2)", 0.21], ["Al to 2 Al; C to 1 Al (×2); Cl to 1 Al", 0.27], ["Al to 3 Al; C to 1 Al; Cl to 1 Al (×2)", 0.29]], "structure_Å": "Al1 0.00 0.00 2.25; C2 2.14 2.97 2.13; H3 2.56 3.60 2.94; H4 2.60 1.97 2.27; C5 0.61 2.84 2.26; H6 0.21 3.81 2.62; C7 0.16 1.72 3.24; H8 0.82 1.69 4.12; H9 -0.86 1.91 3.61; Cl10 -2.18 -0.85 2.48; Cl11 1.00 -2.14 2.55; Al(s) 0.48 0.18 -0.22; Al(s) -2.10 -0.54 0.11; Al(s) 2.68 3.54 0.26; Al(s) -0.09 2.81 0.31; Al(s) 1.33 -2.42 0.11"}, "run_times": ["a search for a fragment's poses with the learned potential PET-MAD (101 atoms): 1,325 s on 16 vCPUs (Intel Xeon).", "relaxations with a learned potential, and not DFT (101 atoms): 22 s on one shared H100.", "rev-vdW-DF2 relaxation of a slab, 6 runs (90 to 101 atoms): 31 to 239 s each on 16 vCPUs (AMD EPYC, Intel Xeon).", "rev-vdW-DF2 single point on a slab, with a search for lower electronic states, 3 runs (90 to 101 atoms): 22 to 587 s each on 16 vCPUs (AMD EPYC, Intel Xeon).", "r²SCAN+rVV10 single point on a slab, with a search for lower electronic states, 2 runs (90 to 101 atoms): 194 to 209 s each on 16 vCPUs (Intel Xeon).", "optB88-vdW single point on a slab, with a search for lower electronic states, 2 runs (90 to 101 atoms): 61 to 123 s each on 16 vCPUs (AMD EPYC, Intel Xeon).", "RPBE single point on a slab, with a search for lower electronic states, 2 runs (90 to 101 atoms): 33 to 205 s each on 16 vCPUs (AMD EPYC, Intel Xeon).", "rev-vdW-DF2 force constants of an adsorbate by finite differences in the DFT code, 2 runs (101 atoms): 972 to 1,767 s each on 16 vCPUs (Intel Xeon)."]}